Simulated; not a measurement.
{"formula": "AuGaS2", "space_group": "Cc", "property": "doping limits", "method": {"name": "r²SCAN supercells of the charged native defects, at one k-point, corrected for their size, and set against HSE06's band edges", "program": "VASP 6.6.1, with our DFT code for the band edges and the permittivity, and pydefect 0.10.1 for the correction", "known_error": "Where two crystals' limits differed by 0.75 eV or more, the one with the lower value had reached the higher measured carrier density in 26 of 26 p-type pairs, mostly against three oxides, and 36 of 47 n-type ones, and in wide gaps the limits can be too hopeful by 0.7 eV or more."}, "notes": ["The limits are from vacancies of Au, Ga and S; interstitial Au, Ga and S; the antisites S on Ga, S on Au, Ga on S, Ga on Au and Au on S. Net charges are in brackets, with any spin. With its electrons paired, each is taken at its usual charges, or, if it has none, at growing charges of both signs, up to one that is too great for it, and beyond 4 only as far as its ions' full charges lead. Unpaired electrons are tried where one of those states has a level for them. A listed state needn't be the defect's stable one anywhere in the gap, and at a high charge may include carriers that the host traps beside it. The supercell has 48 atoms, and its images lie 10.6 Å apart. There, at one mean-value k-point, away from Γ, VASP relaxed 87 defect structures with PBEsol, and then, with r²SCAN, each defect's best at each charge that it held. A relaxation stops, often at its first step in the second functional, once it is predicted to gain under 4 meV more in the first or 8 meV in the second, and that gain is counted. One that runs out of steps may have up to 50 meV left. The size correction (after Kumagai and Oba) uses a static permittivity of 8.5 to 10.8 by axis.", "A limit is the Fermi level at which the first of these native defects costs nothing, and says nothing of whether a dopant dissolves or is shallow.", "The remaining notes are on the crystal's structure and ground state.", "The gap in r²SCAN is typically 20 to 30% too narrow, by our tests.", "With spin–orbit coupling a gap in r²SCAN is usually too narrow, so it needn't be nearer the real one than the gap without."], "caution": "Some of these results are doubtful; see the notes after them.", "values": {"host_band_gap_eV": 2.15, "p_type_limit_above_valence_band_eV": -0.61, "n_type_limit_below_conduction_band_eV": 1.2, "growth_for_these_limits": "the best for each doping"}, "structure": {"cell": {"a": 8.648, "b": 8.611, "c": 6.265, "beta": 131.18}, "sites": [["Au", "4a", 0, 0.0125, 0], ["Ga", "4a", 0.0865, 0.3797, 0.4597], ["S", "4a", 0.1691, 0.38, 0.1793], ["S", "4a", 0.2568, 0.1706, 0.7707]], "relaxed_in": "r²SCAN", "starting_structure": "a calculated one from the Alexandria database"}, "ground_state": {"method": "r²SCAN", "program": "our DFT code", "energy_above_hull_meV_per_atom": 34, "magnetic_order": "none"}, "notes_on_the_results": {"notes": ["Aligned by the mean electrostatic potential, HSE06's valence-band top lies 0.33 eV below r²SCAN's, and its conduction-band bottom 0.09 eV above r²SCAN's, whose gap is 1.72 eV with the supercell's settings. These values leave out spin–orbit coupling, which narrows the ground state's gap by 0.15 eV. The chemical potentials are bounded by the crystal's competing phases, calculated in our DFT code with r²SCAN at 0 K. Any lower form of its own formula is ignored. These energies put the crystal 34 meV per atom above its competing phases of other formulas, so it is taken as level with them, which narrows the chemical potentials' range or fixes them.", "p-type limit: −0.61 eV, counted from the valence-band top into the gap, and so inside the band. Only with the Fermi level there would Ga on Au (2+) cost nothing. This is with chemical potentials, counted from the elements at 0 K, of −0.08 eV for Au, −1.78 eV for Ga and −0.17 eV for S, in equilibrium with solid Au₂S from the Materials Project, solid Ga₂S₃ from the Materials Project and solid AuS from our own calculations. The limit depends on how stable solid AuS really is, for which only a predicted structure was used.", "In that growth, with the Fermi level at the valence-band top, the formation energies, in the order in which the donors would pin it, are 1.23 eV for Ga on Au (2+), 0.72 eV for interstitial Au (+), 2.37 eV for interstitial Ga (3+), 1.79 eV for the S vacancy (2+), 3.14 eV for interstitial Au (3+), 2.16 eV for interstitial Ga (2+, spin 1/2), 3.63 eV for Ga on S (3+), 3.74 eV for S on Au (3+), 2.53 eV for S on Au (2+, spin 1/2), 5.11 eV for Ga on S (4+, spin 1/2), 1.28 eV for S on Au (+), 6.85 eV for Ga on S (5+), 1.45 eV for Au on S (+), 1.61 eV for Ga on Au (+, spin 1/2), 3.70 eV for Ga on S (2+, spin 1/2), 3.84 eV for S on Ga (2+, spin 1/2), 2.22 eV for interstitial Ga (+), 2.71 eV for S on Ga (+), 2.75 eV for the S vacancy (+, spin 1/2) and 3.54 eV for Ga on S (+). Where a defect costs more at a greater charge, by these energies it never takes that charge with the Fermi level in the gap. Ga on Au (2+) has 4 S at 2.35 to 2.54 Å and 1 Au at 2.64 Å, where Au had 2 S at 2.31 to 2.35 Å, and lies 1.2 Å off the site.", "n-type limit: 1.20 eV, counted from the conduction-band bottom into the gap. With the Fermi level there, the Au vacancy (−) costs nothing. This is with chemical potentials, counted from the elements at 0 K, of 0.00 eV for Au, −1.53 eV for Ga and −0.34 eV for S, in equilibrium with elemental Au, solid Au₂S from the Materials Project and solid Ga₂S₃ from the Materials Project.", "In that growth, with the Fermi level at the conduction-band bottom, the formation energies, in the order in which the acceptors would pin it, are −1.20 eV for the Au vacancy (−), −1.46 eV for the Ga vacancy (3−), −0.46 eV for the Ga vacancy (2−, spin 1/2), −0.08 eV for S on Au (3−), 0.37 eV for S on Au (2−, spin 1/2), 0.54 eV for the S vacancy (2−), 0.28 eV for S on Au (−), 0.90 eV for the S vacancy (3−, spin 1/2), 1.07 eV for interstitial S (2−), 1.68 eV for Au on S (3−), 1.24 eV for Au on S (2−, spin 1/2), 2.27 eV for Ga on S (3−), 0.97 eV for Au on S (−), 2.35 eV for Ga on S (2−, spin 1/2), 1.21 eV for the S vacancy (−, spin 1/2), 1.26 eV for interstitial S (−, spin 1/2) and 2.33 eV for Ga on S (−). Where a defect costs more at a greater charge, by these energies it never takes that charge with the Fermi level in the gap. Around the Au vacancy (−), its 2 nearest S (at first 2.31 to 2.35 Å away) move by up to 0.3 Å inwards.", "Interstitial Au (2+), S on Ga (3+), Au on S (3+) and Au on S (2+) are left out, since each doesn't hold that charge here, and takes electrons from the valence band or from distant atoms. Whether a defect holds a charge was tested only in PBEsol or r²SCAN, so a state that is left out might be held with the Fermi level between r²SCAN's band edge and HSE06's. The p-type limit lies beyond r²SCAN's own band edge, so such a state could pin the Fermi level sooner. A hole or an electron in a wide orbital that is made of a band's own states is taken to move with that band's edge from r²SCAN to HSE06. The formation energies above include that change, which is 0.66 eV for interstitial Au (3+), 0.33 eV for S on Ga (2+, spin 1/2), 0.66 eV for S on Au (3+), 0.33 eV for S on Au (2+, spin 1/2), 0.66 eV for Ga on S (5+) and 0.33 eV for Ga on S (4+, spin 1/2).", "The remaining notes are on the crystal's structure and ground state.", "Learned potentials relaxed some other structures of this formula and put them higher, and DFT didn't calculate them, so one may still be lower."]}, "run_times": {"this_property": ["Our DFT code, r²SCAN single point (8 atoms, 60 k-points): 22 s on 4 vCPUs (Intel Xeon).", "Our DFT code, HSE06 single point with band energies (8 atoms, 60 k-points, bands at 4 k-points): 75 s on 16 vCPUs (Intel Xeon).", "Our DFT code, r²SCAN single point with band energies (8 atoms, 5×5×5 k-mesh, bands at 4 k-points): 6 s on 4 vCPUs (AMD EPYC).", "Our DFT code, r²SCAN DFPT Γ-point phonons, permittivity and Born charges with their ground state (8 atoms, 100 k-points, further k-points of its own for the field's response): 90 s on 16 vCPUs (Intel Xeon).", "pydefect, finite-size charge corrections, 124 runs: 2 to 4 s each on 4 vCPUs, summing to 4.5 min.", "Its runs, timed or not, include those on the perfect crystal, and any on an element, but not those behind its hull of competing phases."]}}